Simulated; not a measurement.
{"formula": "CuGeIrS4", "space_group": "Imma", "property": "relaxed structure and formation energy", "method": {"name": "r²SCAN", "program": "dft", "known_error": "On compounds other than oxides and halides in our tests, it missed measured formation enthalpies by 0.06 eV per atom and volumes by 1.6% on average. Its competing phases and elements may have used any of our builds. Put on one zero, their energies agreed within 0.13 meV per atom in nine of ten, but about one magnetic run in fifty ended in another state."}, "notes": ["A learned potential took the relaxation's first steps, and DFT finished it. No distortion of lower symmetry was looked for, except any that an order of spins or orbitals brings, so the crystal may be unstable against one.", "The values with spin–orbit coupling rest on a further run, with no atom moved. All the others leave it out.", "The hull is built from a list of measured and predicted phases of these elements, in the same method. Most of those were relaxed by a learned potential and then loosely by DFT, which in a few left the potential's cell as it was.", "In our tests the cohesive energies of 22 transition metals missed by 0.4 eV per atom on average, and a compound carries its elements' errors in proportion.", "A label such as S1 counts that element's sites, in the structure's order.", "Our list of phases has no other structure of this formula, so none was compared.", "r²SCAN puts Cu's and Ag's filled d levels too high, so such a compound's gap is typically 0.6 to 1.1 eV too narrow, and can close."], "values": {"formation_energy_eV_per_atom": -0.526, "energy_above_hull_meV_per_atom": 0, "cohesive_energy_eV_per_atom": 4.34, "band_gap_eV": 0.76, "gap_is_direct": false, "least_direct_gap_eV": 0.86, "density_g_per_cm3": 6.23, "volume_Å3_per_atom": 17.39, "magnetic_order": "none", "formation_energy_with_spin_orbit_eV_per_atom": -0.526, "band_gap_with_spin_orbit_eV": 0.78, "least_direct_gap_with_spin_orbit_eV": 0.87, "dimensions_of_bonding": 3, "is_polar": false, "nearest_neighbours_Å": {"Cu–S": 2.3, "Ir–S": 2.36, "Ge–S": 2.38}, "neighbours": {"Cu": "4 S at 2.30 Å [CuS₄ tetrahedron]", "Ge": "6 S (2 at 2.38 and 4 at 2.44 Å) [GeS₆ octahedron, angles 85 to 95°]", "Ir": "6 S (2 at 2.36 and 4 at 2.37 Å) [IrS₆ octahedron, angles 83 to 97°]", "S1": "1 Cu at 2.30 Å, 1 Ir at 2.36 Å and 2 Ge at 2.44 Å", "S2": "1 Cu at 2.30 Å, 2 Ir at 2.37 Å and 1 Ge at 2.38 Å"}, "shortest_distances_of_other_pairs_Å": {"Ge–Ge": 3.49, "Ge–Ir": 3.5, "Ir–Ir": 3.56}, "lowest_mixture_of_other_formulas": [{"formula": "Cu3GeS4", "space_group": "I-42m", "share_of_atoms": 0.381, "formation_energy_eV_per_atom": -0.429, "structure_is_from": "Alexandria"}, {"formula": "IrS2", "space_group": "Pnma", "share_of_atoms": 0.347, "formation_energy_eV_per_atom": -0.52, "structure_is_from": "the Materials Project"}, {"formula": "GeS2", "space_group": "P2_1/c", "share_of_atoms": 0.163, "formation_energy_eV_per_atom": -0.402, "structure_is_from": "the Materials Project"}, {"formula": "Ge3Ir2S3", "space_group": "R-3", "share_of_atoms": 0.109, "formation_energy_eV_per_atom": -0.591, "structure_is_from": "OQMD"}], "energy_above_that_mixture_meV_per_atom": -53}, "structure": {"cell": {"a": 6.984, "b": 7.114, "c": 9.802}, "sites": [["Cu", "4e", 0, 0.25, 0.6214], ["Ge", "4c", 0.25, 0.25, 0.25], ["Ir", "4a", 0, 0, 0], ["S", "8h", 0, 0.0109, 0.2407], ["S", "8i", 0.2246, 0.25, 0.0076]], "relaxed_in": "r²SCAN", "before_relaxation": {"source": "a guess, made by putting other elements into another crystal's structure, and relaxing or resizing it with learned potentials", "space_group": "Imma", "cell": {"a": 6.984, "b": 7.17, "c": 9.808}, "sites": [["Cu", "4e", 0, 0.25, 0.6201], ["Ge", "4c", 0.25, 0.25, 0.25], ["Ir", "4a", 0, 0, 0], ["S", "8h", 0, 0.0098, 0.2418], ["S", "8i", 0.2253, 0.25, 0.007]]}}, "notes_on_the_results": {"notes": ["Through its 4 S, Cu shares corners with 6 Ge and 6 Ir. Through its 6 S, Ge shares edges with 2 Ge and 4 Ir, and corners with 6 Cu. Through its 6 S, Ir shares edges with 4 Ge and 2 Ir, and corners with 6 Cu.", "The formation energy is relative to fcc Cu, diamond Ge, fcc Ir and orthorhombic S₈.", "The relaxed crystal is itself among the listed phases, one built by analogy with a form of CuRhGeS₄.", "No moments survive from a start with parallel spins.", "The band gap is indirect, from a point near k = (0, 0, 0.29) to Γ. At their nearest, the two edges' k-points lie 0.19 Å⁻¹ apart. The least direct gap lies at Γ. Here k is in the reciprocal axes of the conventional cell."]}, "run_times": {"relaxation_and_ground_state": ["The learned potential PET-MAD, first guess at the structure, which DFT may not use (14 atoms): 13 s on 4 vCPUs (AMD EPYC).", "r²SCAN single point, 4 runs (14 atoms): from 9 s (48 k-points) to 28 s (180 k-points) on 4 vCPUs, summing to 77 s.", "r²SCAN relaxation (14 atoms, 72 k-points, 6 steps): 9 s on 16 vCPUs (AMD EPYC).", "r²SCAN single point with band energies (14 atoms, 5×5×5 k-mesh, bands at 96 k-points): 9 s on 16 vCPUs (AMD EPYC).", "r²SCAN single point with band energies (14 atoms, 5×5×5 k-mesh, bands at 12 k-points): 23 s on 4 vCPUs (Intel Xeon).", "r²SCAN+SOC single point with band energies (14 atoms, 48 k-points, bands at 11 k-points): 14 s on 16 vCPUs (AMD EPYC).", "Together these used 16 vCPU-minutes."]}}